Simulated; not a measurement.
{"formula": "Ba4GeSb", "space_group": "C2/c", "property": "band gap", "method": {"name": "HSE06, without phonons or spin–orbit coupling", "program": "dft", "known_error": "In our tests HSE06 closed several narrow gaps, of up to 0.3 eV, and an optical one of 0.75 eV. A zero can also be false where the real crystal has a lower symmetry."}, "caution": "The crystal's structure or ground state is in some doubt; see the notes after the results.", "values": {"band_gap_eV": 0.0}, "structure": {"cell": {"a": 10.724, "b": 15.068, "c": 7.97, "beta": 123.88}, "sites": [["Ba", "8f", 0.1151, 0.1725, 0.0844], ["Ba", "8f", 0.2087, 0.4412, 0.2784], ["Ge", "4e", 0, 0.9993, 0.25], ["Sb", "4e", 0, 0.6355, 0.25]], "relaxed_in": "r²SCAN", "starting_structure": "a calculated one from the Alexandria database"}, "ground_state": {"method": "r²SCAN", "program": "dft", "energy_above_hull_meV_per_atom": 71, "band_gap_eV": 0.0, "band_gap_with_spin_orbit_eV": 0.0, "magnetic_order": "ferromagnetic"}, "notes_on_the_results": {"notes": ["Neither spin has a gap at the Fermi level in HSE06.", "The remaining notes are on the crystal's structure and ground state.", "DFT often gives a metal weak moments that the real one lacks, so this one's may not be real."]}, "run_times": {"this_property": ["HSE06 single point with band energies (12 atoms, 36 k-points, bands at 11 k-points, spin-polarised): 2.5 min on 32 vCPUs (Intel Xeon)."]}}